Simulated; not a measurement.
{"formula": "Ba2MnSnTe5", "space_group": "Cmc2_1", "property": "magnetic ground state among collinear orders", "method": {"name": "r²SCAN+rVV10", "program": "dft", "known_error": "On metals of V to Ni other than oxides and halides in our tests, it told rightly whether a magnet has a net moment or is an antiferromagnet in 82 of 96, made strong magnets' net moments 14% too large on average, and gave moments to 13 of 22 that have no magnetic order. Its competing phases and elements may have used any of our builds. Put on one zero, their energies agreed within 0.13 meV per atom in nine of ten, but about one magnetic run in fifty ended in another state."}, "notes": ["The moments are spins alone, and a site's is that within a sphere whose radius is about 0.4 of its atom's shortest bond.", "The values with spin–orbit coupling rest on a further run, with no atom moved and the spins started along c. All the others leave it out.", "Plain r²SCAN's moments in the antiferromagnetic metals that we tested were about right where the measured ones are large, but 1 to 2 μB too high where those are about 2 μB or less. Plain r²SCAN also gives moments, small or large, to many metals that have no magnetic order."], "caution": "Some of these results are doubtful; see the notes after them.", "structure": {"cell": {"a": 4.428, "b": 21.179, "c": 13.589}, "sites": [["Ba", "4a", 0, 0.1259, 0], ["Ba", "4a", 0, 0.1276, 0.3794], ["Mn", "4a", 0, 0.2284, 0.7256], ["Sn", "4a", 0, 0.432, 0.1403], ["Te", "4a", 0, 0.0353, 0.7599], ["Te", "4a", 0, 0.2911, 0.3534], ["Te", "4a", 0, 0.3096, 0.0728], ["Te", "4a", 0, 0.3545, 0.6908], ["Te", "4a", 0, 0.4958, 0.964]], "relaxed_in": "r²SCAN+rVV10", "starting_structure": "a calculated one from the Alexandria database"}, "values": {"magnetic_order": "antiferromagnetic", "kind_of_order_is_decided_in_this_method": false, "net_moment_μB_per_formula_unit": 0.0, "site_moments_μB": {"Mn": [4.4, -4.4]}, "with_spin_orbit": {"sizes_of_spin_moments_μB": {"Mn": 4.4}}, "without_it_on_the_same_k_points": {"sizes_of_spin_moments_μB": {"Mn": 4.4}}, "list_of_orders": [{"order": "the ground state's order (spins opposed in all of the Mn–Mn pairs at 4.43 Å, half at 7.21 Å and half at 10.82 Å)", "energy_meV_per_magnetic_atom": -1.1}, {"order": "spins opposed in none of the Mn–Mn pairs at 4.43 Å, none at 7.21 Å and all at 10.82 Å", "energy_meV_per_magnetic_atom": -0.9}, {"order": "parallel spins", "energy_meV_per_magnetic_atom": 0}, {"order": "spins opposed in none of the Mn–Mn pairs at 4.43 Å, half at 7.21 Å and all at 10.82 Å", "energy_meV_per_magnetic_atom": 0.1}]}, "ground_state": {"method": "r²SCAN+rVV10", "program": "dft", "energy_above_hull_meV_per_atom": 52}, "notes_on_the_results": {"notes": ["By their coarse meshes of k-points, the list's energies can be several meV off.", "The magnetic order is undecided, since the lowest states are too close to rank with confidence. One of them has a net moment of 5.0 μB per formula unit, and the values are for another. Spins are opposed in all of the Mn–Mn pairs at 4.43 Å. The spins form (110) layers 2.0 to 2.4 Å apart, two up and two down.", "This is the lowest state found from seven collinear starts. The list's distances and energies, per Mn, are from rougher runs with fewer k-points, on the structure relaxed from parallel spins. With the two compared states relaxed and with the full k-points, this state lies 1.7 meV per Mn below parallel spins. The list leaves out further states, from +0.7 up.", "The ground state's bands, in r²SCAN+rVV10, touch or overlap only slightly, and that functional can close a real gap.", "Spin–orbit coupling takes the ground state's density of states at the Fermi level from 0.08 to 0.05 per eV per atom."]}}